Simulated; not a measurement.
{"formula": "Ca3AsP", "space_group": "P2_1/c", "property": "Seebeck coefficient against doping and temperature", "of": {"carriers": "holes"}, "method": {"name": "Boltzmann equation at a constant relaxation time, on r²SCAN's bands with spin–orbit coupling and without rVV10", "program": "The DFT code and BoltzTraP2 26.3.1", "known_error": "In our only tests with gaps over 1 eV in r²SCAN, on three oxides and TiCoSb, whose gaps reach 2.2 eV, it fell short of all 14 measured coefficients, typically by a third. Our checks add no k-points between the lines that a note describes, so a value can occasionally be off by several times what they show, above all where many bands cross near an edge, as in a supercell."}, "notes": ["Each mass is that of one parabolic band with as many holes and the same conductivity or Seebeck coefficient. Those are of the holes alone, and count the undoped crystal's own among them.", "The values without an axis are for grains of all orientations side by side. In so low a symmetry the axes are the conductivity's principal ones, which are found anew at each doping and temperature.", "While one sign of carrier conducts, the coefficient depends on how the relaxation time changes with energy, and not on its length. The second set of values has scattering in proportion to the density of states, which in doped crystals missed measurements by more, nearly always falling short, and sometimes had the wrong sign.", "Doping only moves the Fermi level in the static crystal's bands, which is crude at 10²¹ per cm³. Phonon drag and polarons are left out, and whether the crystal can be so doped or so heated isn't calculated.", "The remaining notes are on the crystal's structure and ground state.", "The gap in r²SCAN+rVV10 is typically 20 to 30% too narrow, by our tests."], "caution": "Some of these results are doubtful; see the notes after them.", "values": {"net_doping_per_cm3": [1e+18, 1e+19, 1e+20, 1e+21], "seebeck_coefficient_microvolt_per_K": {"300 K": [553, 356, 172, 74], "600 K": [666, 468, 277, 128], "900 K": [713, 532, 337, 159]}, "seebeck_coefficient_with_scattering_by_density_of_states_microvolt_per_K": {"300 K": [502, 304, 118, 9], "600 K": [590, 392, 199, 57], "900 K": [623, 455, 260, 97]}, "seebeck_coefficient_by_axis_microvolt_per_K": {"best conducting": {"300 K": [548, 351, 165, 37], "600 K": [638, 440, 246, 83], "900 K": [687, 495, 299, 120]}, "second": {"300 K": [532, 335, 145, 153], "600 K": [783, 585, 388, 193], "900 K": [790, 611, 412, 205]}, "third": {"300 K": [632, 435, 250, 14], "600 K": [611, 413, 218, 54], "900 K": [577, 469, 274, 104]}}, "conductivity_over_relaxation_time_1e18_per_ohm_m_s": {"300 K": [0.028, 0.27, 2.5, 16], "600 K": [0.021, 0.21, 2.0, 16], "900 K": [0.017, 0.17, 1.6, 14]}, "conductivity_over_relaxation_time_by_axis_1e18_per_ohm_m_s": {"best conducting": {"300 K": [0.065, 0.64, 5.8, 30], "600 K": [0.043, 0.43, 4.0, 25], "900 K": [0.03, 0.3, 2.8, 20]}, "second": {"300 K": [0.011, 0.11, 0.92, 16], "600 K": [0.013, 0.13, 1.4, 20], "900 K": [0.017, 0.17, 1.7, 20]}, "third": {"300 K": [0.0073, 0.074, 0.84, 2.9], "600 K": [0.006, 0.059, 0.54, 2.5], "900 K": [0.0039, 0.036, 0.34, 2.0]}}, "undoped_seebeck_coefficient_microvolt_per_K": {"600 K": 269, "900 K": 263}, "undoped_seebeck_coefficient_with_scattering_by_density_of_states_microvolt_per_K": {"600 K": -336, "900 K": -38}, "undoped_seebeck_coefficient_by_axis_microvolt_per_K": {"best conducting": {"600 K": 923, "900 K": 623}, "second": {"600 K": null, "900 K": 260}, "third": {"600 K": -670, "900 K": -514}}, "undoped_conductivity_over_relaxation_time_1e18_per_ohm_m_s": {"600 K": 2.8e-05, "900 K": 0.0033}, "undoped_conductivity_over_relaxation_time_by_axis_1e18_per_ohm_m_s": {"best conducting": {"600 K": 4.1e-05, "900 K": 0.0044}, "second": {"600 K": 2.4e-05, "900 K": 0.0035}, "third": {"600 K": 2e-05, "900 K": 0.002}}, "undoped_carriers_of_each_sign_per_cm3": {"600 K": 830000000000000.0, "900 K": 1.3e+17}, "fermi_level_below_the_valence_band_top_eV": {"300 K": [-0.11, -0.05, 0.03, 0.16], "600 K": [-0.28, -0.16, -0.03, 0.14], "900 K": [-0.47, -0.3, -0.11, 0.1]}, "conductivity_mass_in_electron_masses": {"300 K": [1.0, 1.0, 1.1, 1.7], "600 K": [1.4, 1.4, 1.4, 1.8], "900 K": [1.7, 1.7, 1.7, 2.0]}, "seebeck_mass_in_electron_masses": {"300 K": [1.6, 1.6, 1.6, 2.6], "600 K": [1.9, 1.9, 2.0, 2.4], "900 K": [2.1, 2.1, 2.1, 2.2]}, "highest_power_factor_over_relaxation_time_1e10_W_per_m_K2_s": {"300 K": 8.8, "600 K": 25, "900 K": 36}, "doping_at_that_power_factor_per_cm3": {"300 K": 1e+21, "600 K": 1e+21, "900 K": 1e+21}, "seebeck_coefficient_at_that_power_factor_microvolt_per_K": {"300 K": 74, "600 K": 128, "900 K": 162}, "with_a_coefficient_of_at_least_100_microvolt_per_K": {"highest_power_factor_over_relaxation_time_1e10_W_per_m_K2_s": {"300 K": 7.6}, "doping_at_that_power_factor_per_cm3": {"300 K": 1e+20}, "seebeck_coefficient_at_that_power_factor_microvolt_per_K": {"300 K": 145}}, "gap_of_these_bands_eV": 1.28}, "structure": {"cell": {"a": 8.356, "b": 7.879, "c": 8.093, "beta": 98.26}, "sites": [["Ca", "4e", 0.0609, 0.0098, 0.222], ["Ca", "4e", 0.2769, 0.1103, 0.5876], ["Ca", "4e", 0.3758, 0.6962, 0.4969], ["As", "4e", 0.4169, 0.0746, 0.262], ["P", "4e", 0.056, 0.7187, 0.0111]], "relaxed_in": "r²SCAN+rVV10", "starting_structure": "a calculated one from the Alexandria database"}, "ground_state": {"method": "r²SCAN+rVV10", "program": "dft", "energy_above_hull_meV_per_atom": 36, "magnetic_order": "none"}, "notes_on_the_results": {"notes": ["The undoped crystal's own electrons and holes change the coefficient by 10 μV/K or more up to 10¹⁸ per cm³ at 900 K, and the second set's often at heavier doping and lower temperature too. Those values hang on the gap, and on giving electrons and holes the same relaxation time. r²SCAN usually makes a gap too narrow. HSE06 gives these bands a gap of 1.48 eV.", "The bands have a gap of 1.28 eV, against a gap of 1.28 eV without spin–orbit coupling.", "Within 0.3 eV of their top, the valence bands have maxima at Γ (one valley), at the zone-boundary point k = (0.5, 0, 0) (one valley, 0.16 eV lower), at the zone-boundary point k = (0.5, 0.5, 0) (one valley, 0.20 eV lower) and at Γ (one valley, 0.29 eV lower). Here k is in the reciprocal axes of the conventional cell. Valleys with a barrier of under 15 meV between them count as one. Where two bands cross, the interpolation can make the crossing look like a valley.", "The sums count the calculated bands' states within 1.2 eV of the band edges, with BoltzTraP2's limit on the Fermi function's argument (fd._FD_XMAX) set to 60. For the second set, our script finds the mean squared velocity at each energy in bins of 0.005 meV, on up to eight randomly shifted k-meshes.", "BoltzTraP2 interpolated the bands from 407 k-points that symmetry leaves distinct, and misses further points near the edges by about 1 meV. The crystal's lattice planes lie up to 8.3 Å apart, so each k-point near a band edge was put on a line of 12 across the zone, at right angles to those planes. As a check, the sums were repeated with lines of half as many, and with a Fourier series that is smoother from one line to the next, each time with other random shifts. That changes the given tables of Seebeck coefficients and conductivities by 4% or less, with a coefficient's size taken as at least 86 μV/K and at most 500. Any that it changes by over 5%, or doesn't give, is null, as is an axis's coefficient wherever its conductivity is. So is any mass or power factor that rests on one, or itself changes by over 10%, or whose best doping isn't settled.", "The undoped values hang on the gap, and the coefficient above all on the assumption that electrons and holes have the same relaxation time. At 600 and 900 K the two sets disagree even in its sign, so the bands alone don't settle it. At 600 K they hold only for a perfect crystal, since a real one's defects can outnumber so few carriers. At 300 K so few carriers cross the gap that they aren't given.", "The highest power factor is sought among the dopings of 10¹⁷ to 10²¹ per cm³ that give the coefficient the carriers' own sign, and leave the Fermi level within 0.5 eV of the gap. At 300 and 600 K it is still rising at one of those limits. At 300 K its coefficient is under 100 μV/K in size, so the carriers' own conduction of heat would leave a poor thermoelectric."]}, "run_times": {"this_property": ["r²SCAN single point (20 atoms, 3×3×3 k-mesh): 14 s on 4 vCPUs (AMD EPYC).", "r²SCAN single point (20 atoms, 90 k-points): 16 s on 16 vCPUs (AMD EPYC).", "r²SCAN single point with band energies, 2 runs (20 atoms, 3×3×3 k-mesh): 10 s (bands at 15 k-points) and 18 s (bands at 53 k-points) on 16 vCPUs (AMD EPYC).", "r²SCAN+SOC single point with band energies, 3 runs (20 atoms, 3×3×3 k-mesh): from 52 s (bands at 14 k-points) to 1.9 min (bands at 123 k-points) on 16 vCPUs, summing to 4.1 min.", "r²SCAN+SOC single point with band energies, 2 runs (20 atoms, 3×3×3 k-mesh, bands at 138 k-points): 2.5 to 2.8 min each on 16 vCPUs (Intel Xeon).", "BoltzTraP2, band interpolation and Boltzmann transport, 3 runs (20 atoms, 18 bands): from 15 s to 18 s (both of those: 407 irreducible k-points) on 4 vCPUs (AMD EPYC), summing to 50 s.", "BoltzTraP2, band interpolation and search for valleys (20 atoms, 18 bands, 137 irreducible k-points): 2 s on 4 vCPUs (AMD EPYC).", "Together these used 2.8 vCPU-hours."]}}